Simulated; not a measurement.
{"formula": "Li3V(PO4)2", "space_group": "P-1", "property": "effective masses", "method": {"name": "r²SCAN+U without spin–orbit coupling or phonons, as the bare bands' conductivity masses, averaged over each edge's carriers at 300 K", "program": "The DFT code and BoltzTraP2 26.3.1"}, "notes": ["A carrier's mass is the harmonic mean over directions.", "The distance to the next band is the least at one k-point, among the states within 0.1 eV of the edge.", "The moments are held in their order, which a real crystal may have lost at 300 K. Another order, even of nearly the same energy, can halve or double a heavy mass.", "Values are capped at 50 mₑ. A heavier mass is only rough, and the interpolation's noise can make it far too light.", "These masses can depend strongly on the U, and with the same U two codes differed by a quarter in one of our tests. Real carriers in such a crystal may hop as small polarons, which are left out.", "The remaining notes are on the crystal's structure and ground state.", "The crystal's structure is within 0.1 Å of space group C2/m.", "In our tests on oxides, the gap in r²SCAN with a U missed measured ones by 0.5 eV on average, and was about as often too wide as too narrow.", "r²SCAN+U can choose the wrong magnetic order, or give one to a crystal that really has none.", "With a U, an order of the d orbitals can distort a crystal far more than it really does."], "caution": "Some of these results are doubtful; see the notes after them.", "values": {"electron_mass_mₑ": 40, "electron_masses_by_direction_mₑ": {"along b": 14, "at 12° from the normal to the bc plane": "over 50", "at 12° from the normal to the ab plane": "over 50"}, "electron_density_of_states_mass_mₑ": 20, "effective_density_of_conduction_states_at_300_K_per_cm3": 2.3e+21, "distance_to_the_next_conduction_band_of_its_spin_eV": 1.29, "hole_mass_mₑ": 37, "hole_masses_by_direction_mₑ": {"at 4° from [1−10]": 14, "at 17° from [01−1]": "over 50", "at 6° from [111]": "over 50"}, "hole_density_of_states_mass_mₑ": 22, "effective_density_of_valence_states_at_300_K_per_cm3": 2.7e+21, "distance_to_the_next_valence_band_of_its_spin_eV": 0.23}, "structure": {"cell": {"a": 4.859, "b": 4.876, "c": 6.167, "alpha": 89.98, "beta": 89.46, "gamma": 67.44}, "sites": [["Li", "1a", 0, 0, 0], ["Li", "2i", 0.329, 0.3232, 0.2278], ["V", "1b", 0, 0, 0.5], ["P", "2i", 0.3509, 0.3513, 0.7388], ["O", "2i", 0.2399, 0.6965, 0.7331], ["O", "2i", 0.2412, 0.2431, 0.533], ["O", "2i", 0.2464, 0.2449, 0.9396], ["O", "2i", 0.301, 0.7632, 0.2692]], "relaxed_in": "r²SCAN+U (U = 1 eV on V)", "starting_structure": "a calculated one from the Materials Project"}, "ground_state": {"method": "r²SCAN+U", "program": "dft", "energy_above_hull_meV_per_atom": 18, "magnetic_order": "antiferromagnetic"}, "notes_on_the_results": {"notes": ["Electrons: 13.9 mₑ along b, 470 at 12° from the normal to the bc plane and 1600 at 12° from the normal to the ab plane, with a harmonic mean of 40.1. Their density-of-states mass, with all bands and valleys, is 20.4 mₑ. At the edge's own wavevector, the next band of its spin lies 1.35 eV higher. Among the states within 0.1 eV of the edge, that vertical distance falls to about 1.29 eV.", "Holes: 14.2 mₑ at 4° from [1−10], 110 at 17° from [01−1] and 690 at 6° from [111], with a harmonic mean of 37.1. Their density-of-states mass, with all bands and valleys, is 22.4 mₑ. At the edge's own wavevector, the next band of its spin lies 0.36 eV lower. Among the states within 0.1 eV of the edge, that vertical distance falls to about 0.23 eV.", "The gap of these bands, 1.72 eV, is well under HSE06's, 3.44, but HSE06 can overstate the gaps of such compounds, so either may be the nearer.", "The magnetic cell is twice as large as the crystal's primitive cell. That folds the bands, so the next band can be the same one, brought from another wavevector.", "The remaining notes are on the crystal's structure and ground state.", "The crystal's relaxation began in space group C2/m with 14 atoms in the primitive cell, and didn't keep that symmetry."], "on_the_method": {"known_error": "We have no test on magnets or on bands as narrow as its electrons' and holes', whose masses depend strongly on the functional and the U, and whose real carriers often hop as small polarons."}}, "run_times": {"this_property": ["r²SCAN+U single point with band energies, 4 runs (28 atoms, 160 k-points, spin-polarised): from 24 s (bands at 40 k-points) to 96 s (bands at 320 k-points) on 16 vCPUs, summing to 4.6 min.", "BoltzTraP2, band interpolation and Boltzmann transport (28 atoms, 6 bands, 113 irreducible k-points): 3 s on 4 vCPUs (Intel Xeon).", "Together these used 74 vCPU-minutes."]}}